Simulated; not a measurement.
{"property": "capture of carriers at a defect's level", "host": "cubic BN", "formula": "BN", "space_group": "F-43m", "defect": "a vacancy of N", "symbol": "v_N", "level": "(+1/0)", "series": ["Capture at the levels of v_N in cubic BN", "Capture at the (+1/0) level of v_N in cubic BN, alone and with a neighbouring defect", "Capture at the (+1/0) level of defects on a site of N in cubic BN", "Capture at the (+1/0) level of a vacancy on an anion's site, in several hosts"], "method": "Every value is calculated by DFT, and not measured, in our plane-wave PAW DFT code. Each is under its method's name: the screened hybrid HSE06; DD-r²SCAN, which is r²SCAN with a share of 1/ε∞ = 0.224 of unscreened exact exchange; the middle-range hybrid HISS; or plain r²SCAN, whose gap is too narrow. The cell has 216 sites, on r²SCAN's lattice, with one mean-value k-point and smooth cutoffs centred on 480 eV (HSE06 and HISS) and 510 eV (DD-r²SCAN and r²SCAN). Each charge's start came from a search of many sites, shapes and spins in r²SCAN and HSE06, on an earlier build. HSE06 relaxed those starts. To find two states that a downhill path joins, one charge's structure is then given the other charge and relaxed. Each method relaxed both states at those spins, and followed each along the line through the minima, with closed shells kept unpolarised. Lower electronic states were searched for at both minima's structures, and not at the other points. The points take a looser SCF tolerance than the default, which moved a test's energy by under 0.2 meV. Where the carrier leaves its orbital on the defect, the difference of the two curves is extended as a straight line. Levels have Kumagai and Oba's correction (Phys. Rev. B 89, 195205), and count from that method's own band edges. The ions beyond the cell are added, as a second vibration that a point charge displaces, to the relaxation energies, Huang–Rhys factors, light, barriers and cross-sections. Cross-sections follow Alkauskas, Yan and Van de Walle (Phys. Rev. B 90, 075202), on each method's anharmonic curves. All take HSE06's electron–phonon coupling with the bands within 26 meV of the edge, uncorrected for the cell's charge, and a point charge's Sommerfeld factor at HSE06's harmonic mean mass. That analysis is by our own code. There is no spin–orbit coupling, dispersion term, vibrational entropy or narrowing of the gap by vibrations.", "lab_check": {"result": "This kind missed most of the marks that were set before it was compared with measurements. Only its levels passed. The figures are HSE06's, mostly for Si, Ge and GaN, and no gate oxide or silicon nitride was checked.", "levels": "Passed in HSE06 and DD-r²SCAN, and missed in the other two. 55 of 57 were found, and missed by 0.13 eV on average (10% of the gap), and by up to 0.67. DD-r²SCAN's missed by 0.13, HISS's by 0.18 and r²SCAN's by 0.28. Differences within a host missed by 0.14 eV, which is 90% of their mean size, though those over 0.2 eV had the right sign in 93% of pairs. The only three in oxides (Ga₂O₃ and ZnO) were all about 0.4 eV too shallow (34 to 71% of their depth). HSE06's gaps of GaN and AlN are 8% too narrow, and the other hybrids' 5 to 16% too wide. Oxides' gaps may be further off.", "relaxation_energies": "Missed. 20 were too large by 0.17 eV on average (53% of the measured mean), as an offset and not a factor, and the other hybrids' were larger still. In GaN about 0.07 eV of that comes from how the measured ones are defined. Changes within a host were good to 28%, and those over 0.1 eV had the right sign in 96% of pairs. Ten phonon energies were 37% too low, largely as they leave out the ions beyond the cell.", "light": "Missed. All 16 energies were too low, by 0.45 eV on average (17%; DD-r²SCAN's missed by 12% and HISS's by 11%) and by up to 1.3 in ZnO, though changes over 0.2 eV within a host all had the right sign. Ten widths in GaN were within 11% on average, but their order was unreliable.", "cross_sections": "Missed badly. 30 of 44 got a value. The 16 that release under three times their relaxation energy were off by a median factor of 10, and by up to 10⁵. The other 14 were off by a median factor of about 6,000, and by up to 10¹⁰ or more, nearly all too low, as were all 7 at attractive centres.", "barriers": "Missed. The cross-sections' own had a value for only 11, which missed by 0.02 eV on average, or as much as their size. Of the 16 classical barriers on the curves, 8 were under 0.1 eV, and the rest were 0.12 to 2.3 eV. So a high barrier or a small cross-section here doesn't show that the real capture is slow."}, "known_error": "A random sample, of 69 levels of 25 defects, was repeated in HSE06 in a cell about twice as large, at one k-point. In gaps over 2 eV the levels moved by 0.3% of the gap on average, the relaxation energies by 1.5% of their mean and the barriers by 5% of theirs. In narrower gaps those were 1.3%, 7% and 27%, the last mostly in a few cases. Cross-sections typically moved under twofold, but at worst by over 10⁵ (in Ge). By the later, fuller set of those repeats, about one in nine distances between the minima, and one in seven Huang–Rhys factors, moved by 10% or more. Searching 26 crossings in all coordinates changed their barriers by about 20% of their mean, and lowered 5 by over 0.1 eV. In a small cell, VASP's HSE06 repeated 172 sums of the two relaxation energies to 0.3% of their mean in the wider gaps, and to 0.5% in the narrower. In one more it ended in another electronic state, and was 55% higher. A barrier that rests on an extended curve is rough. Searching 61 defects again, with three times the random moves, found a lower state at 7 of their 183 stable charges (4%).", "definitions": "Q is the mass-weighted distance along the straight line from the higher charge's minimum (x = 0) to the lower's (x = 1). A charge's relaxation energy is its energy at the other's structure above its own minimum. Its phonon energy is from the cell's curvature along Q about that minimum, and its Huang–Rhys factor counts the phonons in its relaxation. A barrier on the curves is the least classical energy at which the two states meet, with the carrier at its band's edge. Tunnelling or a crossing off the line can make a real activation energy far lower, and a repulsive centre's field adds to it. Marcus's is (released − λ)²/4λ, for the mean relaxation energy λ, where the two are within twofold. A capture is inverted if it releases more than the final charge's relaxation energy. Light's energies are vertical ones, between the level and that band's edge. They're given where they lie in the gap and both charges keep the carrier on the defect, and don't show that it glows. A width is at half height, for a Gaussian. It takes one vibration along the line for all those in the cell, and so is narrower than they would give wherever soft and stiff ones both take part. A cross-section is for direct capture by many phonons alone, into one final structure, and is the coefficient over √(3kT/m), with the density-of-states mass. It leaves out capture through excited or hydrogen-like states, other vibrations, Auger capture and light, so a real one can be far larger. The carrier is taken to be in its band, though many oxides trap holes by themselves. A host's atom between the sites, with an empty site beside it, has sometimes just swung aside by about 1 Å, with its bonds whole. A small v is a vacancy.", "notes_with_values_in_HSE06_unless_they_name_another_method": ["Some of these results are doubtful; see the notes after them."], "band_gap_eV": {"HSE06": 5.79, "DD-r²SCAN": 6.68, "HISS": 6.65, "r²SCAN": 5.0}, "level_above_valence_band_eV": {"HSE06": 4.66, "DD-r²SCAN": 5.06, "HISS": 5.24, "r²SCAN": 3.98}, "distance_between_the_minima_u½Å": {"HSE06": 1.11, "DD-r²SCAN": 1.12, "HISS": 1.14, "r²SCAN": 1.09}, "longest_move_of_an_atom_Å": {"HSE06": 0.13, "DD-r²SCAN": 0.14, "HISS": 0.14, "r²SCAN": 0.13}, "part_of_each_relaxation_energy_from_ions_beyond_the_cell_eV": 0.15, "states": [{"charge": 1, "net_spin_μB": 0, "structure_in_HSE06": "A 4-fold site of N is empty.", "relaxation_energy_eV": {"HSE06": 1.05, "DD-r²SCAN": 1.11, "HISS": 1.16, "r²SCAN": 1.02}, "phonon_energy_meV": {"HSE06": 80, "DD-r²SCAN": 81, "HISS": 82, "r²SCAN": 80}, "Huang_Rhys_factor": {"HSE06": 12.0, "DD-r²SCAN": 13.0, "HISS": 13.0, "r²SCAN": 12.0}}, {"charge": 0, "net_spin_μB": 1, "structure_in_HSE06": "A 4-fold site of N is empty.", "relaxation_energy_eV": {"HSE06": 0.72, "DD-r²SCAN": 0.71, "HISS": 0.73, "r²SCAN": 0.7}, "phonon_energy_meV": {"HSE06": 68, "DD-r²SCAN": 70, "HISS": 70, "r²SCAN": 68}, "Huang_Rhys_factor": {"HSE06": 9.3, "DD-r²SCAN": 9.0, "HISS": 9.2, "r²SCAN": 9.0}}], "electron_capture": {"reaction": "v_N(+1) + e⁻ → v_N(0)", "centre": "attractive", "energy_released_eV": {"HSE06": 1.13, "DD-r²SCAN": 1.62, "HISS": 1.41, "r²SCAN": 1.01}, "barrier_rests_on_an_extended_curve_in": "HSE06, DD-r²SCAN, HISS and r²SCAN", "barrier_on_the_curves_eV": {"HSE06": 0.05, "DD-r²SCAN": "0.3 to 0.7, by where the extension begins", "HISS": "0.2 to 0.4, by where the extension begins", "r²SCAN": 0.03}, "Marcus's_barrier_eV": {"HSE06": 0.02, "DD-r²SCAN": 0.14, "HISS": 0.06, "r²SCAN": 0.01}, "emitted_light_eV": {"HSE06": 0.41, "DD-r²SCAN": 0.91, "HISS": 0.69, "r²SCAN": 0.32}, "its_width_at_0_K_eV": {"DD-r²SCAN": 0.46, "HISS": 0.46}, "absorbed_light_that_frees_the_carrier_eV": {"HSE06": 2.18, "DD-r²SCAN": 2.73, "HISS": 2.57, "r²SCAN": 2.04}, "doubts_on_the_cross_section": "An attractive centre often captures much faster through its hydrogen-like states.", "direct_multiphonon_cross_section_at_300_K_cm²": {"HSE06": 2.9e-16, "r²SCAN": 3.7e-16}, "in_HSE06": {"coupling_eV_per_u½Å": 0.0055, "coupling_taken_at": "v_N(0)", "Sommerfeld_factor_at_300_K": 14.0, "coefficient_at_300_K_cm³_per_s": 5.2e-09, "cross_section_cm²": {"150 K": 5.6e-16, "450 K": 2e-16}, "its_activation_energy_near_300_K_eV": -0.02}}, "hole_capture": {"reaction": "v_N(0) + h⁺ → v_N(+1)", "centre": "neutral", "energy_released_eV": {"HSE06": 4.66, "DD-r²SCAN": 5.06, "HISS": 5.24, "r²SCAN": 3.98}, "barrier_rests_on_an_extended_curve_in": "r²SCAN", "barrier_on_the_curves_eV": {"DD-r²SCAN": "over 2.5", "HISS": "over 2.5"}, "Marcus's_barrier_eV": {"HSE06": "over 2.5", "DD-r²SCAN": "over 2.5", "HISS": "over 2.5", "r²SCAN": "over 2.5"}, "emitted_light_eV": {"HSE06": 3.61, "DD-r²SCAN": 3.95, "HISS": 4.08, "r²SCAN": 2.96}, "its_width_at_0_K_eV": {"HSE06": 0.76, "DD-r²SCAN": 0.78, "HISS": 0.8, "r²SCAN": 0.74}, "absorbed_light_that_frees_the_carrier_eV": {"HSE06": 5.38, "DD-r²SCAN": 5.77, "HISS": 5.97, "r²SCAN": 4.68}, "doubts_on_the_cross_section": "In HSE06 the capture releases over three times its relaxation energy, where one vibration gives far too little, and other routes usually take over.", "direct_multiphonon_cross_section_at_300_K_cm²": {"HSE06": "under 1e-24", "DD-r²SCAN": "under 1e-24", "HISS": "under 1e-24", "r²SCAN": "under 1e-24"}, "in_HSE06": {"coupling_eV_per_u½Å": 0.057, "coupling_taken_at": "v_N(0)", "Sommerfeld_factor_at_300_K": 1.0}}, "agreement_between_methods": {"the_level_lies": {"in the gap's upper half": "HSE06, DD-r²SCAN, HISS and r²SCAN"}, "the_lower_barrier_on_the_curves_is": {"the electron's": "HSE06 and r²SCAN"}, "the_electron's_capture_is": {"inverted": "HSE06, DD-r²SCAN, HISS and r²SCAN"}, "the_hole's_capture_is": {"inverted": "HSE06, DD-r²SCAN, HISS and r²SCAN"}, "range_of_λ_among_the_hybrids_as_percent_of_its_mean": 6}, "atoms_in_HSE06": {"orbital_that_takes_the_carrier": "By Löwdin's projections at x = 0.5 and one k-point, which can make like atoms differ, it has 22% on B4 (mostly p), 18% on B1 (mostly p), 18% on B2 (mostly p) and 15% on B3 (mostly p), and 2% on the half of the atoms that is furthest from the defect.", "bonds_and_near_distances_that_change_most_Å_from_+1_to_0": ["B3–B4 2.712 → 2.457", "B1–B2 2.712 → 2.458", "N6–B3 1.519 → 1.603", "B4–N2 1.519 → 1.602", "B2–N5 1.519 → 1.602", "B1–N4 1.519 → 1.602", "B2–B3 2.712 → 2.636", "N1–B6 1.591 → 1.561", "N3–B5 1.591 → 1.561"], "shortest_distances_between_a_vacancy's_neighbours_Å": ["B–B 2.71 → 2.46 (2.55 in the perfect crystal)", "B–B 2.71 → 2.46 (2.55 in the perfect crystal)", "B–B 2.71 → 2.64 (2.55 in the perfect crystal)", "B–B 2.71 → 2.64 (2.55 in the perfect crystal)", "B–B 2.71 → 2.65 (2.55 in the perfect crystal)", "B–B 2.71 → 2.65 (2.55 in the perfect crystal)"], "columns": "atom | place at x = 0, in Å from the defect's middle | move to x = 1, in Å | moments at x = 0 and 1, in μB", "nearest_atoms": ["B1 | -0.96 0.96 0.96 | 0.09 -0.09 0.04 | 0.00 0.15", "B2 | 0.96 -0.96 0.96 | -0.09 0.09 0.04 | 0.00 0.15", "B3 | -0.96 -0.96 -0.96 | 0.09 0.09 -0.03 | 0.00 0.14", "B4 | 0.96 0.96 -0.96 | -0.09 -0.09 -0.04 | 0.00 0.16", "B5 | 0.91 2.71 -2.71 | -0.01 0.00 0.00 | 0.00 0.01", "B6 | 2.71 0.91 -2.71 | 0.00 -0.01 0.00 | 0.00 0.01"]}, "curves_in_HSE06": {"columns": "x | Q in u½Å | the cell's energy in eV above its own minimum, of v_N(+1) | of v_N(0). Brackets mark a point that the curve leaves out, as one charge's electrons are changing their state there or before it, and a dash one that wasn't obtained.", "points": ["-1.61 | -1.79 | 2.609 | –", "-1.20 | -1.33 | 1.407 | –", "-0.79 | -0.88 | 0.606 | –", "-0.39 | -0.43 | 0.144 | (0.821)", "0.00 | 0.00 | 0.000 | (0.571)", "0.25 | 0.28 | 0.058 | 0.363", "0.50 | 0.55 | 0.229 | 0.166", "0.75 | 0.83 | 0.511 | 0.042", "1.00 | 1.11 | 0.901 | 0.000", "1.46 | 1.62 | 1.885 | 0.144", "1.93 | 2.14 | 3.244 | 0.607", "2.41 | 2.66 | 4.924 | 1.409", "2.89 | 3.20 | 6.911 | 2.612"]}, "host_crystal": {"primitive_cell_Å": ["1.8049 -1.8049 0.0000", "-1.8049 0.0000 -1.8049", "1.8049 1.8049 0.0000"], "supercell_matrix": [[-3, 0, 3], [-3, 0, -3], [-3, -6, -3]], "nearest_image_Å": 10.8, "means_over_directions_in_r²SCAN": {"optical_permittivity": 4.46, "static_permittivity": 6.93, "mean_longitudinal_optical_phonon_meV": 161}, "masses_of_one_band_and_valley_in_HSE06": {"electron": {"density_of_states": 0.41, "harmonic_mean": 0.37}, "hole": {"density_of_states": 1.0, "harmonic_mean": 0.49}}}, "notes_on_the_results": {"notes_with_values_in_HSE06_unless_they_name_another_method": ["In HSE06 and r²SCAN the carrier changes its orbital on the defect between the minima. The curves keep to one orbital, so barriers beyond that change are less sure."]}, "run_times": ["HSE06 relaxation and search for lower electronic states in our DFT code, 3 runs (215 atoms): 15 to 16 s each on one H100.", "HSE06 in our DFT code: both charges' relaxations, the points of both curves, and the searches for lower electronic states (215 atoms): 116 s on one H100.", "HSE06 relaxation of the perfect supercell, and band edges in the primitive cell, in our DFT code (216 atoms): 10 s on one H100.", "HSE06 electron–phonon couplings with the band edges in our DFT code (215 atoms): 80 s on one H100.", "DD-r²SCAN in our DFT code: both charges' relaxations, the points of both curves, and the searches for lower electronic states (215 atoms): 145 s on one H100.", "DD-r²SCAN relaxation of the perfect supercell, and band edges in the primitive cell, in our DFT code (216 atoms): 12 s on one H100.", "HISS in our DFT code: both charges' relaxations, the points of both curves, and the searches for lower electronic states (215 atoms): 153 s on one H100.", "HISS relaxation of the perfect supercell, and band edges in the primitive cell, in our DFT code (216 atoms): 22 s on one H100.", "r²SCAN in our DFT code: both charges' relaxations, the points of both curves, and the searches for lower electronic states (215 atoms): 454 s on 32 vCPUs (AMD EPYC 9755).", "r²SCAN relaxation of the perfect supercell, and band edges in the primitive cell, in our DFT code (216 atoms): 12 s on 32 vCPUs (AMD EPYC 9755)."]}